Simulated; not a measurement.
{"formula": "SrNi2Rh3", "space_group": "P6/mmm", "property": "electric field gradients and quadrupole couplings", "method": {"name": "r²SCAN", "program": "our DFT code", "known_error": "In our tests on 74 crystals, none a known magnet or with a U, 83 quadrupole couplings lay typically 10% from the measured ones, but small ones can be far off, and in four salts with nearly degenerate d orbitals Fe's Mössbauer splittings were mostly 1.6 to 3 times too large."}, "notes": ["The gradients are for atoms at rest. Vzz is the tensor's principal value of largest size. A coupling is the size of eQVzz/h, for the isotope's tabulated quadrupole moment Q (Stone, IAEA, INDC(NDS)-0833, 2021).", "The gradient at Ni is less sure than the known error says. In our repeats of gradients over 0.3 × 10²¹ V/m² that passed our other checks, our DFT code's and VASP's sizes differed by over a quarter at 17 of 48 sites of Ni and 12 of 44 of Ir, against 4% of all others.", "The gradients are those of the magnetic state, whose order, uneven filling of the orbitals or slight distortion can give a site a gradient or an asymmetry that the structure's symmetry forbids. Where it makes a site's atoms differ, the largest is given. An NQR line leaves out the hyperfine field of that order, which would split it."], "caution": "Some of these results are doubtful; see the notes after them.", "structure": {"cell": {"a": 5.289, "c": 3.977}, "sites": [["Sr", "1a", 0, 0, 0], ["Ni", "2c", "1/3", "2/3", 0], ["Rh", "3g", 0.5, 0, 0.5]], "relaxed_in": "r²SCAN", "starting_structure": "a calculated one from the Alexandria database"}, "values": {"sites": {"Sr": {"Vzz_1e21_V_per_m2": 3.3, "asymmetry": 0.0, "isotope": "87Sr", "quadrupole_coupling_size_MHz": 24.3, "highest_NQR_line_MHz": 4.05}, "Ni": {"Vzz_1e21_V_per_m2": 0.81, "asymmetry": 0.0, "Vzz_axis": "along c", "isotope": "61Ni", "quadrupole_coupling_size_MHz": 3.17, "highest_NQR_line_MHz": 1.59}, "Rh": {"Vzz_1e21_V_per_m2": 3.45, "asymmetry": 0.26}}}, "ground_state": {"method": "r²SCAN", "program": "our DFT code", "energy_above_hull_meV_per_atom": 58, "magnetic_order": "antiferromagnetic", "kind_of_order_is_decided_in_this_method": false}, "notes_on_the_results": {"notes": ["By Löwdin's projections, Ni's d orbitals hold 8.77 electrons, and dxy + dx²−y² − (dxz + dyz)/2 − dz² is +0.21, with z along the axis of Vzz. These counts move charge from anions to cations, so they compare only between sites with like neighbours, and to about 0.03 electron. A positive imbalance makes Vzz more positive, but uneven p orbitals, which aren't counted, often outweigh it.", "At Sr and Rh, a coarser mesh of k-points may change the gradient by up to a quarter, or by 0.04 × 10²¹ V/m² where it is small.", "The remaining notes are on the crystal's structure and ground state.", "The magnetic order is undecided, since the lowest states are too close to rank with confidence. DFT often gives a metal weak moments that the real one lacks, so this one's may not be real."]}, "run_times": {"this_property": ["Our DFT code, r²SCAN single point with electric field gradients (6 atoms, 5,376 k-points, spin-polarised): 89 s on 16 vCPUs (AMD EPYC).", "Our DFT code, r²SCAN single point with electric field gradients (6 atoms, 2,304 k-points, spin-polarised): 2.7 min on 4 vCPUs (AMD EPYC).", "Our DFT code, r²SCAN single point (6 atoms, 1,300 k-points, spin-polarised): 2.2 min on 4 vCPUs (AMD EPYC).", "Together these used 43 vCPU-minutes."]}}